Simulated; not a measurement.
{"formula": "EuY2F8", "space_group": "Cm", "property": "relaxed structure and formation energy", "method": {"name": "r²SCAN", "program": "dft", "known_error": "On oxides and halides in our tests, it missed measured formation enthalpies by 0.07 eV per atom and volumes by 1% on average. Its competing phases and elements may have used any of our builds. Put on one zero, their energies agreed within 0.13 meV per atom in nine of ten, but about one magnetic run in fifty ended in another state."}, "notes": ["A learned potential took the relaxation's first steps, and DFT finished it. No distortion of lower symmetry was looked for, except any that an order of spins or orbitals brings, so the crystal may be unstable against one.", "The hull is built from a list of measured and predicted phases of these elements, in the same method. Most of those were relaxed by a learned potential and then loosely by DFT, which in a few left the potential's cell as it was.", "In our tests the cohesive energies of 22 transition metals missed by 0.4 eV per atom on average, and a compound carries its elements' errors in proportion.", "A label such as F1 counts that element's sites, in the structure's order.", "r²SCAN can make the volume of a compound of divalent Eu 5% too small.", "r²SCAN can choose the wrong magnetic order, or give one to a crystal that really has none."], "caution": "Some of these results are doubtful; see the notes after them.", "structure": {"cell": {"a": 6.903, "b": 10.259, "c": 4.215, "beta": 101.96}, "sites": [["Eu", "2a", 0, 0, 0], ["Y", "4b", 0.0031, 0.322, 0.4538], ["F", "2a", 0.3842, 0, 0.1611], ["F", "2a", 0.6243, 0, 0.7458], ["F", "4b", 0.0002, 0.2479, 0.9513], ["F", "4b", 0.1906, 0.1358, 0.5185], ["F", "4b", 0.3123, 0.364, 0.3749]], "relaxed_in": "r²SCAN", "before_relaxation": {"source": "a calculated one from the Alexandria database", "space_group": "Cm", "cell": {"a": 7.003, "b": 10.391, "c": 4.289, "beta": 101.89}, "sites": [["Eu", "2a", 0, 0, 0], ["Y", "4b", 0.0052, 0.3219, 0.4305], ["F", "2a", 0.3866, 0, 0.1418], ["F", "2a", 0.6274, 0, 0.7188], ["F", "4b", 0.0013, 0.2481, 0.9267], ["F", "4b", 0.1924, 0.1369, 0.4907], ["F", "4b", 0.3134, 0.3628, 0.3485]]}}, "values": {"formation_energy_eV_per_atom": -4.369, "energy_above_hull_meV_per_atom": 13, "cohesive_energy_eV_per_atom": 5.96, "band_gap_eV": 1.53, "gap_is_direct": false, "least_direct_gap_eV": 1.54, "density_g_per_cm3": 5.48, "volume_Å3_per_atom": 13.27, "magnetic_order": "ferromagnetic", "kind_of_order_is_decided_in_this_method": false, "net_moment_μB_per_formula_unit": 7.0, "dimensions_of_bonding": 3, "is_polar": true, "nearest_neighbours_Å": {"Y–F": 2.23, "Eu–F": 2.55}, "neighbours": {"Eu": "12 F at 2.55 to 3.03 Å [EuF₁₂ cuboctahedron]", "Y": "8 F at 2.23 to 2.30 Å", "F1 and F2": "2 Y at 2.26 Å (108° apart) and 1 Eu at 2.59 to 2.60 Å", "F3": "2 Y at 2.23 and 2.25 Å (140° apart) and 1 Eu at 2.55 Å", "F4": "2 Y at 2.27 and 2.29 Å (111° apart) and 2 Eu at 2.69 and 2.98 Å", "F5": "2 Y at 2.27 and 2.30 Å (110° apart) and 2 Eu at 2.64 and 3.03 Å"}, "shortest_distances_of_other_pairs_Å": {"Y–Y": 3.65, "Eu–Y": 3.82}, "lowest_mixture_of_other_formulas": [{"formula": "EuYF5", "space_group": "C2/c", "share_of_atoms": 0.636, "formation_energy_eV_per_atom": -4.323, "structure_is_by_analogy": true}, {"formula": "YF3", "space_group": "Pnma", "share_of_atoms": 0.364, "formation_energy_eV_per_atom": -4.486, "structure_is_from": "the Materials Project"}], "energy_above_that_mixture_meV_per_atom": 13}, "notes_on_the_results": {"notes": ["The lowest orders that were compared lie within 1 meV per magnetic atom of each other, so in this method the crystal would order only below about 10 K, if at all, unless other pairs of spins couple more strongly.", "Through its 12 F, Eu shares faces with 2 Eu and 4 Y, edges with 4 Y, and corners with 4 Y. Through its 8 F, Y shares faces with 2 Eu, edges with 2 Eu and 3 Y, and corners with 2 Eu and 2 Y.", "The formation energy is relative to distorted bcc Eu (antiferromagnetic in r²SCAN), hcp Y (ferromagnetic in r²SCAN, unlike the real metal; the moments lower that metal by about 40 meV per Y atom) and F₂ molecules.", "Another structure of this formula, one built by analogy with a form of BaY₂F₈, in space group C2/m, is level with the crystal, and has nearly the same volume.", "The magnetic order is undecided, since the lowest states are too close to rank with confidence.", "The gap depends on the order: in r²SCAN and on the same k-points, another state, with opposed spins and no net moment, has a gap that is 0.05 eV wider.", "The band gap is indirect, from the zone-boundary point k = (0.5, 0.5, −0.5) to Γ. Both edges of the gap belong to the majority spin. The least direct gap within one spin lies at Γ. r²SCAN puts europium's filled 4f states too high, so the real gap may be much wider than r²SCAN's. Here k is in the reciprocal axes of the conventional cell."]}, "run_times": {"relaxation_and_ground_state": ["The learned potential PET-OMat, first guess at the structure, which DFT may not use (11 atoms): 9 s on 4 vCPUs (Intel Xeon).", "r²SCAN single point, 7 runs (spin-polarised): from 20 s (11 atoms, 80 k-points, light settings) to 38 s (22 atoms, 40 k-points, light settings) on 4 vCPUs (Intel Xeon), summing to 3.2 min.", "r²SCAN single point, 4 runs (spin-polarised): from 8 s (22 atoms, 40 k-points, light settings) to 33 s (22 atoms, 144 k-points) on 16 vCPUs, summing to 87 s.", "r²SCAN relaxation (11 atoms, 72 k-points, spin-polarised, 6 steps): 20 s on 16 vCPUs (Intel Xeon).", "r²SCAN single point with band energies, 2 runs (11 atoms, 288 k-points, spin-polarised): 15 s (bands at 27 k-points) and 31 s (bands at 129 k-points) on 16 vCPUs (Intel Xeon).", "Together these used 54 vCPU-minutes."]}}